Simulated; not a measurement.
{"formula": "LiSbSeS", "space_group": "Cc", "property": "refractive index and optical absorption", "method": {"name": "r²SCAN by independent particles, moved to HSE06's gap, without excitons, local fields, phonons or spin–orbit coupling", "program": "dft", "known_error": "In our test on PbTe, whose gap spin–orbit coupling nearly closes, this method falsely made it a solar cell of 28% efficiency."}, "notes": ["Coordinates of k are in the reciprocal axes of the conventional cell.", "The remaining notes are on the crystal's structure and ground state.", "The ground state's two gaps alone don't show whether spin–orbit coupling has inverted the bands.", "With spin–orbit coupling a gap in r²SCAN is usually too narrow, unless the bands are inverted, so it needn't be nearer the real one than the gap without."], "caution": "Some of these results are doubtful; see the notes after them.", "values": {"refractive_index_at_long_wavelengths": 5.04, "electronic_permittivity": 28.0, "refractive_index_at_589_nm": 2.87, "refractive_index_at_589_nm_by_polarisation": {"along b": 1.98, "along c": 3.38, "perpendicular to the bc plane": 3.24}, "birefringence_at_long_wavelengths": 3.89, "birefringence_at_589_nm": 1.395, "abbe_number": null, "onset_of_direct_absorption_at_1_per_μm_eV": 0.32, "onset_above_band_gap_eV": 0.02, "onset_of_direct_absorption_at_10_per_μm_eV": 0.84, "direct_absorption_at_589_nm_per_μm": 54, "efficiency_of_an_ideal_solar_cell_0.5_μm_thick_by_direct_absorption_percent": 5.3}, "structure": {"cell": {"a": 12.612, "b": 5.676, "c": 5.738, "beta": 114.49}, "sites": [["Li", "4a", 0, 0.2402, 0], ["Sb", "4a", 0.2214, 0.2491, 0.7303], ["Se", "4a", 0.2584, 0.2502, 0.2993], ["S", "4a", 0.0151, 0.2473, 0.555]], "relaxed_in": "r²SCAN", "starting_structure": "a calculated one, made by putting other elements into a structure from the Materials Project or the Crystallography Open Database and relaxing it with the learned potential PET-OMat"}, "ground_state": {"method": "r²SCAN", "program": "dft", "energy_above_hull_meV_per_atom": 33, "magnetic_order": "none"}, "notes_on_the_results": {"notes": ["Spin–orbit coupling takes much of HSE06's gap, so this spectrum, which lacks it, may be far from the real one.", "Every transition is moved up by 0.04 eV, which makes the least direct gap 0.32 eV, as in HSE06. That is also its band gap, to within 0.02 eV.", "The transition across r²SCAN's least direct gap, at a point near k = (0.46, 0.48, −0.46), is allowed: its Kane energy 2|p|²/m is 3.60 eV, as a mean over polarisations.", "The polarisations' onsets lie close together: their spread, from where one reaches 1 per μm to where all do, is 0.08 eV.", "Up to 7 eV, the mean ε₂, smoothed by 0.1 eV, has peaks of 22 at 1.1 eV and 6.2 at 5.8 eV.", "Light of 589 nm lies above the direct gap, so the index there is the real part of a complex one, which we haven't tested and which can change fast with the wavelength. The mean index doesn't rise from 656 nm to 486, where it is 3.39 and 2.38, so it has no Abbe number.", "The mean indices, the absorption, its onsets and the efficiency are from n and k averaged over the three principal polarisations, whose permittivities are the eigenvalues of the complex tensor. The electronic permittivity is the mean of those eigenvalues in the static limit, and so needn't be the mean index squared. At 589 nm the three polarisations have indices of 1.98, 3.23 and 3.38, and coefficients 4πk/λ of 88, 12 and 63 per μm. Where the polarisations differ much, a real film or powder can be far from their mean, depending on its grains' size and orientation. Strong transitions at lower photon energies push at least one polarisation's ε₁ near or below zero there. Local fields and those transitions' lifetimes would move and weaken that resonance, so the values at this wavelength are only rough.", "Sunlight (AM1.5G) offers 68.9 mA/cm² above the band gap of 0.31 eV, of which a film 500 nm thick on a mirror, with no reflection at its front, absorbs 68.4. With only the radiative loss of a perfect absorber with that gap, a film's efficiency would be 5.3%.", "Spin–orbit coupling, which is left out, narrows the least direct gap by 0.15 eV, and may move the onsets by as much. A solar cell's efficiency could be far from this one.", "Spin–orbit coupling may invert these bands, which would make this spectrum's edge false.", "The onsets share the error of HSE06's gap. In our tests on 27 semiconductors to which it gave under 1 eV, HSE06 missed the measured gap by 0.2 eV on average.", "The remaining notes are on the crystal's structure and ground state.", "In r²SCAN, a gap as narrow as this crystal's is often half the real one, or less."]}, "run_times": {"this_property": ["HSE06 single point with band energies, 4 runs (8 atoms, 75 k-points): from 32 s (bands at 14 k-points) to 47 s (bands at 15 k-points) on 16 vCPUs (Intel Xeon), summing to 2.7 min.", "r²SCAN single point with independent-particle optics (8 atoms, 200 k-points, 100-point k-mesh for the optics, 76 bands, k·p interpolation between the k-points): 97 s on 4 vCPUs (Intel Xeon).", "r²SCAN single point with independent-particle optics (8 atoms, 200 k-points, 1 k-point for the optics, 11 empty bands): 56 s on 4 vCPUs (Intel Xeon).", "Together these used 54 vCPU-minutes."]}}